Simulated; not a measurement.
{"formula": "HfTi4Se8", "space_group": "R-3m", "property": "orbital make-up of the electronic states", "method": {"name": "r²SCAN, with Löwdin's projections of the states", "program": "our DFT code", "known_error": "In our tests on 61 crystals, our DFT code and VASP agreed within 0.05 eV on a centre and 1 point on a share nine times in ten, but another choice of orbitals often changes a share by 10 to 60% of itself, and typically moves a centre by 0.1 eV, or by 0.3 for an early metal's d and 0.7 for a metal's p."}, "notes": ["Our DFT code projects the states on free atoms' orbitals, made orthogonal by Löwdin's method, and our own script averages over energy, so counts and shares are approximate.", "A shell's centre is the mean energy of the middle 80% of its filled states, over all its element's atoms, and its marks are the means around their 10% and 90% points. Its count includes its share of the bonds, so a formally empty shell has one too.", "Energies are from the Fermi level, and states are counted down to −17 eV. A shell may have gaps between its marks, so its centre is a mean and needn't be a level. Weight in a distant band can pull a mark far out, and the centre too.", "Densities of states are of both spins, and are converged to about 5%, except beside narrow peaks and in dips. Those at the Fermi level are averaged over about 0.1 eV, so beside a steep edge they take in its tail.", "The rest of the states lies in shells that aren't named, such as most elements' outer s, or in no orbital, as between the atoms. Most metals' empty p shells aren't projected on, so their neighbours' counts and shares take in part of that weight.", "These states are calculated without spin–orbit coupling, which would split Hf 5d and Se 4p.", "The remaining notes are on the crystal's structure and ground state.", "Without a U, r²SCAN can turn an insulating sulfide or selenide with moments into a metal, as r²SCAN did GaV₄S₈ in our tests, though most such metals had no gap in HSE06 either.", "r²SCAN can give a metal moments that are too large, or that the real one lacks, and can choose the wrong order."], "structure": {"cell": {"a": 7.276, "c": 18.519}, "sites": [["Hf", "3a", 0, 0, 0], ["Ti", "3b", 0, 0, 0.5], ["Ti", "9d", 0.5, 0, 0.5], ["Se", "6c", 0, 0, 0.2456], ["Se", "18h", 0.1635, 0.8365, 0.5834]], "relaxed_in": "r²SCAN", "starting_structure": "a calculated one from the Alexandria database"}, "values": {"filled_shells": {"Hf 5d": {"electrons_per_atom": 2.9, "centre_eV": null, "lower_mark_eV": null, "upper_mark_eV": -0.9}, "Ti 3d": {"electrons_per_atom": 2.8, "centre_eV": -2.74, "lower_mark_eV": -6.8, "upper_mark_eV": -0.2}, "Se 4p": {"electrons_per_atom": 4.6, "centre_eV": -3.74, "lower_mark_eV": -5.5, "upper_mark_eV": -2.0}}, "states_at_the_fermi_level_per_eV_per_atom": 0.43, "mean_states_per_eV_per_atom_in_ranges_from_the_fermi_level": {"−1.5 to 0 eV": 0.27, "−0.3 to 0 eV": 0.46, "0 to 0.3 eV": 0.56, "0 to 1.5 eV": 0.95}, "shares_at_the_fermi_level_percent": {"Ti 3d": 80, "Se 4p": 13, "Hf 5d": 4, "the rest": 3}, "states_at_the_fermi_level_per_eV_per_atom_of_its_element": {"Hf 5d": 0.23, "Ti 3d": 1.11, "Se 4p": 0.089}}, "ground_state": {"method": "r²SCAN", "program": "our DFT code", "energy_above_hull_meV_per_atom": 47, "magnetic_order": "ferrimagnetic"}, "notes_on_the_results": {"notes": ["Part of Hf 5d lies far down, among the s bands, which pull its lower mark down to −11.4 eV, and can pull its centre too, which comes out at −4.46 eV, so neither is given as a value.", "Within 1.5 eV of the Fermi level the density of states, per eV and atom and averaged over about 0.1 eV, is highest (1.70) at +1.40 eV. Within 1.5 eV of the Fermi level it is lowest (0.088) at −0.95 eV."]}, "run_times": {"this_property": ["Our DFT code, r²SCAN single point with density of states (13 atoms, 6×6×6 k-mesh, 11×11×11 k-mesh for the density of states, spin-polarised): 1.8 min on 16 vCPUs (Intel Xeon)."]}}